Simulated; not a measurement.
{"material": "Two layers of PtSe₂, antiparallel", "series": ["Two layers of PtSe₂, antiparallel: the biaxial strain changes", "Two layers of PtSe₂, antiparallel: the vertical pressure changes", "One layer on PtSe₂, antiparallel, on a common lattice: the upper layer changes", "PtSe₂ on one layer, antiparallel, on a common lattice: the lower layer changes", "Bilayers of one compound, octahedral (T), in which one layer is the mirror image of the other: the compound changes"], "method": "Plane-wave PAW DFT in VASP, with static nuclei and a dipole correction, for a free-standing stack. It's relaxed in r²SCAN+rVV10 at 400 eV and 12×12 k-points, and again in each of rev-vdW-DF2, optB86b-vdW and LDA, on that method's own lattice. The lattice is the lone layer's. HSE06-D3(BJ) gives single points on the r²SCAN+rVV10 structures, at 350 eV and 9×9 k-points. Levels are generalised Kohn–Sham ones, on the mesh and the lines of symmetry, or for HSE06 on its mesh and at the main method's edges and valleys. Spin–orbit coupling is left out unless it's named, and starts with spin were tried in r²SCAN+rVV10. Each layer's type of structure is assumed, and it may never have been made in that form. The whole upper layer is shifted along the cell's long diagonal, and at each shift only its mean place in the plane is held. Each stacking keeps its symmetry, which in the hollows is threefold. Barriers and stresses are read from a Fourier series through those energies and slopes. Real bilayers switch by moving their walls, so the barrier gives no coercive field. The FFT grids are set by hand, so that compared runs share them, and VASP warns wherever one is under its accurate size.", "definitions": "In the eclipsed stacking the facing anions lie over each other, and the hollow ones are a third and two thirds of the cell's long diagonal from it. A stacking's letters are its planes' sites from the bottom, with capitals for the anions and a space between layers. Two layers are parallel if the sites run the same way from the first plane of each to its second. The binding energy is against the layers alone on the same lattice, per area of one interface, and a spacing is between the facing planes of atoms. The potential's step is the electrostatic potential in the vacuum above less that below, and so is positive where the dipole points up. An electron's vacuum level is that much higher below than above. The polarisation is the dipole per area, which is ε₀ times the step. The moved electrons are those that cross the middle of a gap as the layers are put together.", "known_errors": ["Against measurements, r²SCAN+rVV10's mean absolute error, as a share of their mean, is 16% for the steps of BN's and four dichalcogenides' parallel stacks of 2 to 6 layers (chiefly Wang et al., arXiv:2108.07659, and Cao et al., arXiv:2407.20303; 14 values, mostly too low; 18% in changes between like cases, with 13 of 16 the right way; mark met); 2.8% for a BN bilayer's steps up to 1.7 GPa (arXiv:2609.30491; 5 values, mostly too high; 13% in changes between like cases, with 10 of 10 the right way; mark met); 6% for the splittings at K between the layers of WSe₂ (2 values; 36% in changes between like cases, with 1 of 1 the right way; mark met); 7% for bilayers' shear modes (10 values, mostly too low; 29% in changes between like cases, with 4 of 4 the right way; mark met); 6% for their breathing modes (7 values, mostly too low; 48% in changes between like cases, with 5 of 5 the right way; mark met); 51% for a shear wall's width in WS₂ (Weston et al., arXiv:1911.12664, who don't define it; 1 value, too high; mark missed); 0.3% for hexagonal layers' lattice constants, against their bulk crystals' (11 values, mostly too high; 2.2% in changes between like cases, with 53 of 53 the right way; mark met); 1.6% for the distances between layers' middles, against their bulk crystals' (13 values, mostly too high; 3.4% in changes between like cases, with 67 of 67 the right way; mark met). The marks are our own, and were set beforehand.", "Barriers and binding energies weren't checked against measurements. In an early sample of these bilayers, the bridge's energy differs from the RPA's by 6% (40 cases, and 30% at worst) in r²SCAN+rVV10, and by 77% (40 cases, mostly above, and 124% at worst) in HSE06-D3(BJ). Neither the RPA nor HSE06-D3(BJ) has its own spacings, on which that energy depends steeply.", "The LDA has no long-range dispersion. Its binding energies in an early sample of bilayers differ from r²SCAN+rVV10's by 34% (144 cases, mostly below, and 50% at worst).", "In an early sample, Quantum ESPRESSO differs from VASP by 7% (47 cases, mostly below, and at worst −9.9 against +1.9 mV) in the step, and 11% (56 cases, mostly below, and 18% at worst) in the bridge's energy. Each such percentage is the sum of the differences' sizes over the sum of the values'. A later case can differ by more than the sample's worst.", "A Janus layer's own step differs between the codes through Quantum ESPRESSO's potentials, which were made for PBE. In one MoSSe layer its step is 11% under VASP's with PseudoDojo's and 5% over with SG15's, while harder potentials move VASP's by under 2%.", "Band edges and gaps weren't checked against measurements. These methods' gaps, HSE06's included, are usually under a free layer's quasiparticle gap."], "layers_from_the_bottom": [{"layer": "PtSe₂", "structure": "octahedral (T)", "r²SCAN+rVV10": {"own_lattice_constant_A": 3.687, "strain_percent": 0.0, "size_of_its_own_step_V": 0.0}}], "symmetry": "The two hollow stackings are each other's mirror images, with the same energy and opposite dipoles. So only the first is listed, and the bridge and the eclipsed stacking have no vertical dipole.", "lattice_constant_A": {"r²SCAN+rVV10": 3.687, "rev-vdW-DF2": 3.713, "optB86b-vdW": 3.71, "LDA": 3.679}, "binding_energy_in_the_lower_hollow_meV_per_A2": {"r²SCAN+rVV10": 20.21, "LDA": 17.14}, "stackings": {"first hollow": {"sites": "AbC AcB", "spacing_A": {"r²SCAN+rVV10": 2.977, "rev-vdW-DF2": 2.807, "optB86b-vdW": 2.812, "LDA": 2.65}, "potential's_step_mV": {"r²SCAN+rVV10": 80.6, "rev-vdW-DF2": 85.0, "optB86b-vdW": 84.3, "LDA": 109.7, "HSE06-D3(BJ)": 85.2}, "upward_force_left_on_the_upper_layer_eV_per_A_per_cell": {"HSE06-D3(BJ)": -0.17}, "electrons_moved_up_1e12_per_cm2": {"r²SCAN+rVV10": [-2.8]}, "rise_of_the_mean_potential_at_the_atoms_between_the_layers_mV": {"r²SCAN+rVV10": 71.4, "rev-vdW-DF2": 72.1, "rev-vdW-DF2 with spin–orbit coupling": 76.2, "optB86b-vdW": 71.7, "LDA": 95.1, "HSE06": 77.1}, "shear_mode_of_rigid_layers_per_cm": {"r²SCAN+rVV10": 16.5, "optB86b-vdW": 18.2, "LDA": 20.4}, "breathing_mode_of_rigid_layers_per_cm": {"r²SCAN+rVV10": 25.1, "rev-vdW-DF2": 27.5, "optB86b-vdW": 27.4, "LDA": 31.7}, "gap_eV": {"r²SCAN+rVV10": 0.848, "rev-vdW-DF2": 0.501, "rev-vdW-DF2 with spin–orbit coupling": 0.428, "optB86b-vdW": 0.524, "LDA": 0.392, "HSE06": 1.224}, "valence_and_conduction_edges_against_the_vacuum_above_eV": {"r²SCAN+rVV10": [-5.403, -4.555], "rev-vdW-DF2": [-5.239, -4.739], "rev-vdW-DF2 with spin–orbit coupling": [-5.152, -4.725], "optB86b-vdW": [-5.198, -4.675], "LDA": [-5.098, -4.706], "HSE06": [-5.571, -4.347]}, "their_places": {"r²SCAN+rVV10": ["0.24 of the way from Γ to K, with 52% and 48% on the layers from the bottom", "0.50 of the way from Γ to M, with 46% and 54% on the layers from the bottom"], "rev-vdW-DF2 with spin–orbit coupling": ["0.24 of the way from Γ to K, with 54% and 46% on the layers from the bottom", "0.50 of the way from Γ to M, with 43% and 57% on the layers from the bottom"], "HSE06": ["0.24 of the way from Γ to K, with 52% and 48% on the layers from the bottom", "0.50 of the way from Γ to M, with 46% and 54% on the layers from the bottom"]}}, "bridge": {"sites": "midway between the hollows", "energy_over_the_first_hollow_meV_per_cell": {"r²SCAN+rVV10": 25.08, "LDA": 36.81, "HSE06-D3(BJ)": 45.44}, "spacing_A": {"r²SCAN+rVV10": 3.125, "LDA": 2.805}, "upward_force_left_on_the_upper_layer_eV_per_A_per_cell": {"HSE06-D3(BJ)": -0.154}}, "eclipsed": {"sites": "AbC CbA", "energy_over_the_first_hollow_meV_per_cell": {"r²SCAN+rVV10": 109.26, "LDA": 141.79, "HSE06-D3(BJ)": 212.28}, "spacing_A": {"r²SCAN+rVV10": 3.86, "rev-vdW-DF2": 3.743, "optB86b-vdW": 3.741, "LDA": 3.707}, "upward_force_left_on_the_upper_layer_eV_per_A_per_cell": {"HSE06-D3(BJ)": -0.112}}}, "sliding_between_the_hollows": {"change_in_the_step_from_the_first_to_the_second_mV": {"r²SCAN+rVV10": -161.2, "rev-vdW-DF2": -170.0, "optB86b-vdW": -168.6, "LDA": -219.3, "HSE06-D3(BJ)": -170.4}, "half_the_change_in_polarisation_pC_per_m": {"r²SCAN+rVV10": 0.714, "rev-vdW-DF2": 0.753, "optB86b-vdW": 0.746, "LDA": 0.971, "HSE06-D3(BJ)": 0.755}, "methods_agree_on_that_change's_sign": "yes", "barrier_from_the_lower_hollow_meV_per_cell": {"r²SCAN+rVV10": 25.08, "LDA": 36.81}, "barrier_from_the_lower_hollow_meV_per_A2": {"r²SCAN+rVV10": 2.13, "LDA": 3.141}, "largest_shear_stress_out_of_the_lower_hollow_MPa": {"r²SCAN+rVV10": 510.0, "LDA": 756.0}}, "lone_wall_between_opposite_domains": {"model": "These are worked out from each method's sliding curve and the layer's stiffness, by the continuum Frenkel–Kontorova model of two flat sheets that share the strain, and not from a cell with a wall in it. A shear wall runs along the slip, and a tensile one across it. The width is the slip over its steepest gradient.", "layer's_C11_and_C12_N_per_m": {"r²SCAN+rVV10": [81.9, 22.9], "rev-vdW-DF2": [71.7, 19.9], "optB86b-vdW": [72.1, 20.2], "LDA": [75.3, 20.8]}, "shear_wall's_energy_eV_per_nm": {"r²SCAN+rVV10": 0.895, "optB86b-vdW": 0.919, "LDA": 1.038}, "shear_wall's_width_nm": {"r²SCAN+rVV10": 3.13, "optB86b-vdW": 2.71, "LDA": 2.47}, "tensile_wall's_energy_eV_per_nm": {"r²SCAN+rVV10": 1.492, "optB86b-vdW": 1.533, "LDA": 1.726}, "tensile_wall's_width_nm": {"r²SCAN+rVV10": 5.21, "optB86b-vdW": 4.51, "LDA": 4.11}}, "r²SCAN+rVV10_along_the_long_diagonal": {"shift_from_the_eclipsed_stacking_A": [0.0, 1.064, 2.129, 2.661, 3.193], "energy_meV_per_cell": [109.26, 74.15, 0.0, 14.57, 25.08], "spacing_A": [3.86, 3.51, 2.977, 3.062, 3.125], "potential's_step_mV": [0.0, 11.3, 80.6, 51.2, 0.0]}, "r²SCAN+rVV10_structure_in_the_first_hollow": {"cell_A": [[3.1932, -1.8436, 0.0], [3.1932, 1.8436, 0.0], [0.0, 0.0, 23.0]], "fractional_positions": {"Se": "0.0000 0.0000 0.3199; 0.6667 0.6667 0.4352; 0.0000 0.0000 0.5647; 0.3333 0.3333 0.6801", "Pt": "0.3333 0.3333 0.3778; 0.6667 0.6667 0.6223"}}, "run_times": ["r²SCAN+rVV10 relaxation in VASP, 7 runs (3 to 6 atoms): 47 to 280 s each on 8 vCPUs (AMD EPYC, Intel Xeon).", "r²SCAN+rVV10 relaxation in VASP, 4 runs (6 atoms): 264 to 742 s each on 16 vCPUs (AMD EPYC, Intel Xeon).", "r²SCAN+rVV10 single point and bands in VASP (6 atoms): 85 s on 16 vCPUs (AMD EPYC).", "r²SCAN+rVV10 single points in VASP (6 atoms): 585 s on 8 vCPUs (AMD EPYC).", "rev-vdW-DF2 relaxation in VASP, 9 runs (3 to 6 atoms): 28 to 486 s each on 8 vCPUs (AMD EPYC, Intel Xeon).", "rev-vdW-DF2 single point and bands in VASP (6 atoms): 58 s on 8 vCPUs (Intel Xeon).", "rev-vdW-DF2 single point and bands with spin–orbit coupling in VASP (6 atoms): 427 s on 16 vCPUs (AMD EPYC).", "rev-vdW-DF2 single points in VASP (6 atoms): 149 s on 8 vCPUs (Intel Xeon).", "optB86b-vdW relaxation in VASP, 9 runs (3 to 6 atoms): 22 to 251 s each on 8 vCPUs (AMD EPYC, Intel Xeon).", "optB86b-vdW single point and bands in VASP (6 atoms): 56 s on 8 vCPUs (Intel Xeon).", "optB86b-vdW single points in VASP (6 atoms): 187 s on 8 vCPUs (AMD EPYC).", "LDA relaxation in VASP, 9 runs (3 to 6 atoms): 20 to 308 s each on 8 vCPUs (AMD EPYC, Intel Xeon).", "LDA single point and bands in VASP (6 atoms): 61 s on 8 vCPUs (AMD EPYC).", "LDA single points in VASP (6 atoms): 269 s on 8 vCPUs (AMD EPYC).", "HSE06-D3(BJ) single point in VASP, 3 runs (6 atoms): 430 to 854 s each on 32 vCPUs (AMD EPYC, Intel Xeon).", "r²SCAN+rVV10 single points with spin in VASP (6 atoms): 472 s on 8 vCPUs (AMD EPYC).", "r²SCAN+rVV10 single points of the layers, together and alone, in VASP (6 atoms): 267 s on 8 vCPUs (AMD EPYC)."]}